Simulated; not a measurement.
{"conductor": "Al3Ir (space group P6_3/mmc)", "space_group": "P6_3/mmc (194)", "shape": "a free-standing wire along [0001]", "atoms_in_the_bare_cut's_repeat": "Al6Ir2", "nominal_diameter_nm_at_r²SCAN's_lattice": 0.45, "series": ["The wires of Al3Ir (space group P6_3/mmc) along [0001]"], "about": "The ballistic conductance counts the channels that are open along the current, with the atoms at rest. It's the most that this perfect periodic structure could pass, with ideal contacts, and isn't a resistivity: a real line conducts far less once it's longer than a mean free path, and roughness can scatter its surface's states most.", "method": "Plane-wave PAW DFT in VASP, in r²SCAN, PBEsol, RPBE and PBEsol+SOC, at 450 eV, with the datasets Al and Ir, about 11 Å of vacuum and no dipole correction. The structure is r²SCAN's, and in PBEsol and RPBE it's scaled evenly to that method's own bulk volume, without being relaxed again. PBEsol+SOC adds spin–orbit coupling to PBEsol's converged potential, without further self-consistency. The self-consistent run, which gives the work function, has a Gaussian smearing of 0.06 eV, and k-points that span 150 Å or more. In its fixed potential we took the bands and their slopes at 36 k-points in r²SCAN, on a mesh that is 4 times as fine near the Fermi level. Our own script then continued each level linearly across its cell of that mesh, found the chemical potential at 300 K, and averaged the number of open channels over the electrons' energies. The bulk's values are calculated likewise, along the same direction. The nominal diameter and cross-section are those of a cylinder that holds the conductor's atoms at the bulk's mean volume for an atom. The excess energy is at 0 K, over as much of the bulk crystal as its atoms make. 1 fΩ m² is 10⁻¹⁵ Ω m², and one quantum is 77.5 µS.", "structure_found_by": "Of the round cuts of about this diameter through the crystal, we took the one that breaks the fewest bonds for its girth and keeps near the formula, by a count of bonds and not by DFT. It keeps r²SCAN's bulk lattice along its axis, in the shortest repeat. PBEsol relaxed all its atoms, both as cut and from a shaken start with no symmetry. The shaken one ended 0.040 eV lower, and r²SCAN then relaxed that. Longer repeats and other packings weren't searched, so it needn't be the lowest form, and a real wire might reconstruct or break up. r²SCAN's relaxation has 0.1 eV of smearing, and k-points that span 80 Å or more. With those it also tried a start with parallel moments and one with mixed signs. No moment of 0.1 μB stayed that lowers the cell by 3 meV. r²SCAN's final run at that structure had no spin and a conductance along [0001] of 1.15 per fΩ m². Another start ended 4 meV lower, with a largest moment of 0.01 μB and a conductance along [0001] of 1.07 per fΩ m². On k-points that span 150 Å, a new start gained 4.4 meV at best. We then relaxed it once more, from that other start, with those k-points and the final run's smearing, and with each stage taking the last one's density. It then lay 4 meV below the first of those two states. The results are all at this last structure, where the other methods have no spin, unless a start from r²SCAN's moments, scaled up, ended over 3 meV lower, and a gain of under 30 meV held on denser k-points (PBEsol+SOC had no such start). Another magnetic order may be lower still.", "tests": "Our sums gave free electrons' exact conductance within 1% in one, two and three dimensions, but they can miscount at a node or a small gap, usually upwards, unless the mesh there is very fine. Several metals' bulk conductances are within about 1% of those that a second code, our DFT code, gave by another method, and CoSi's and CuAl2's within 3%. A finer mesh moved most tested bulks' by at most about 1%. In six wires, of Cu, Ru, Mo, NiAl, CoSi and NbAs, a cutoff of 600 eV, 5 Å more vacuum or denser k-points in the self-consistent run moved r²SCAN's conductance by at most 1.3%, its excess energy by 0.2% and its work function by 0.09 eV (2%). Two other settings matter more. ", "lab_check": "The conductance hasn't been checked against measurements. The work functions missed our check, on 24 clean faces of ten elements, in films of 1.5 nm or more, against Derry, Kern and Worth's recommended values (as arXiv:1902.07811 quotes them). On average r²SCAN's were 0.28 eV (5.9%) off, PBEsol's 0.20 eV (4.2%) and RPBE's 0.41 eV (8.7%), mostly too low, where our mark was 5%. Their changes between faces were 38 to 43% off, against a mark of 35%, though about 89% had the right sign.", "doubts": ["Some of these results are doubtful; see the notes after them."], "results": {"r²SCAN": {"ballistic_conductance_along": {"[0001]": {"in_quanta_of_2e2_over_h": 2.18, "per_area_of_the_cross_section_per_fOhm_m2": 1.07, "the_bulk's_per_fOhm_m2": 0.333, "over_the_bulk's": 3.22, "quanta_with_the_chemical_potential_shifted_by_eV": {"-0.2": 1.93, "-0.1": 2.12, "+0.1": 1.34, "+0.2": 1.24}, "percent_in_the_up_spin": 55, "conductivity_over_the_bulk's_if_all_states_had_one_lifetime": 3.91}}, "density_of_states_at_the_chemical_potential_per_eV_and_atom_of_the_conductor": 0.589, "the_bulk's_density_of_states": 0.224, "work_function_eV": 4.2, "excess_energy_eV_per_atom": 1.609, "excess_energy_per_nominal_surface_J_m2": 1.89, "moments_in_the_atoms'_spheres_muB": {"least": 0.01, "most": 0.01, "sum": 0.08}}, "PBEsol": {"lengths_scaled_by": 0.9998, "ballistic_conductance_along": {"[0001]": {"in_quanta_of_2e2_over_h": 2.57, "per_area_of_the_cross_section_per_fOhm_m2": 1.26, "the_bulk's_per_fOhm_m2": 0.392, "over_the_bulk's": 3.22, "quanta_with_the_chemical_potential_shifted_by_eV": {"-0.2": 1.96, "-0.1": 2.04, "+0.1": 1.59, "+0.2": 2.15}, "conductivity_over_the_bulk's_if_all_states_had_one_lifetime": 4.03}}, "density_of_states_at_the_chemical_potential_per_eV_and_atom_of_the_conductor": 0.918, "the_bulk's_density_of_states": 0.249, "work_function_eV": 4.16, "excess_energy_eV_per_atom": 1.631, "excess_energy_per_nominal_surface_J_m2": 1.92}, "RPBE": {"lengths_scaled_by": 1.0118, "ballistic_conductance_along": {"[0001]": {"in_quanta_of_2e2_over_h": 2.32, "per_area_of_the_cross_section_per_fOhm_m2": 1.11, "the_bulk's_per_fOhm_m2": 0.377, "over_the_bulk's": 2.95, "quanta_with_the_chemical_potential_shifted_by_eV": {"-0.2": 1.96, "-0.1": 2.01, "+0.1": 1.34, "+0.2": 2.32}, "conductivity_over_the_bulk's_if_all_states_had_one_lifetime": 3.56}}, "density_of_states_at_the_chemical_potential_per_eV_and_atom_of_the_conductor": 0.906, "the_bulk's_density_of_states": 0.251, "work_function_eV": 4.05, "excess_energy_eV_per_atom": 1.326, "excess_energy_per_nominal_surface_J_m2": 1.52}, "PBEsol+SOC": {"lengths_scaled_by": 0.9998, "ballistic_conductance_along": {"[0001]": {"in_quanta_of_2e2_over_h": 2.37, "per_area_of_the_cross_section_per_fOhm_m2": 1.16, "the_bulk's_per_fOhm_m2": 0.379, "over_the_bulk's": 3.07, "quanta_with_the_chemical_potential_shifted_by_eV": {"-0.2": 1.97, "-0.1": 2.02, "+0.1": 1.39, "+0.2": 2.25}, "conductivity_over_the_bulk's_if_all_states_had_one_lifetime": 3.66}}, "density_of_states_at_the_chemical_potential_per_eV_and_atom_of_the_conductor": 0.929, "the_bulk's_density_of_states": 0.254}}, "agreement_on_the_conductance_per_area": {"[0001]": {"range_across_methods_as_percent_of_their_mean": 17, "it_is": "above the bulk's in every method"}}, "inside_the_wire": {"about": "In r²SCAN. The shares of the conductance along [0001] weigh each state by its projections on the atoms' spheres, which favour d orbitals.", "a_bond_joins_atoms_of_the_ideal_cut_within_A": 3.06, "percent_of_the_bulk's_bonds_lost": 57, "mean_change_in_a_bond's_length_percent": -0.6, "widest_distance_across_between_nuclei_A": 2.9, "percent_of_atoms_that_lost_a_bond": 100, "percent_of_the_conductance_on_those": 100}, "structure_in_r²SCAN": {"repeat_A": [[7.7377, 0.0, 0.0]], "currents'_directions": {"[0001]": [1.0, 0.0, 0.0]}, "atoms_A": [["Al", 2.193, 3.856, 4.323], ["Al", 5.552, 4.96, 4.958], ["Al", 0.618, 4.298, 7.161], ["Al", 3.286, 4.256, 7.24], ["Ir", 5.813, 4.104, 7.048], ["Al", 4.479, 2.242, 6.087], ["Al", 7.15, 2.293, 6.008], ["Ir", 1.952, 2.485, 6.12]]}, "notes_on_the_results": {"doubts": ["An atom moved by 0.7 Å from the ideal cut, so this has partly rebuilt itself, and may no longer have the named faces or the crystal's packing.", "It has moments in r²SCAN, unlike the bulk in these runs. r²SCAN tends to overestimate a metal's moments, so they may be too large or spurious.", "Only r²SCAN's values are of a state with spin, as the other methods' final runs have none, which is part of their spread.", "In r²SCAN two starts ended in different states of the spins, and this is the lowest that we found."]}, "run_times": ["r²SCAN relaxation of a bulk crystal, in VASP, 2 runs (8 atoms): 83 to 162 s each on 16 vCPUs (AMD EPYC, Intel Xeon).", "r²SCAN bands of a bulk crystal, in VASP (8 atoms): 291 s on 32 vCPUs (AMD EPYC).", "PBEsol relaxation of a bulk crystal, in VASP, 2 runs (8 atoms): 23 to 60 s each on 16 vCPUs (AMD EPYC, Intel Xeon).", "PBEsol bands of a bulk crystal, in VASP (8 atoms): 120 s on 32 vCPUs (Intel Xeon).", "RPBE relaxation of a bulk crystal, in VASP, 2 runs (8 atoms): 17 to 88 s each on 16 vCPUs (AMD EPYC).", "RPBE bands of a bulk crystal, in VASP (8 atoms): 118 s on 32 vCPUs (AMD EPYC).", "PBEsol bands with spin–orbit coupling of a bulk crystal, in VASP (8 atoms): 582 s on 32 vCPUs (Intel Xeon).", "PBEsol relaxation of a wire, in VASP, which ended unfinished (8 atoms): 147 s on 16 vCPUs (Intel Xeon).", "PBEsol relaxation of a wire, in VASP, 2 runs (8 atoms): 45 to 128 s each on 16 vCPUs (AMD EPYC, Intel Xeon).", "r²SCAN relaxation of a wire, in VASP (8 atoms): 472 s on 16 vCPUs (AMD EPYC).", "r²SCAN single point of a wire, in VASP, 6 runs (8 atoms): 108 to 432 s each on 16 vCPUs (AMD EPYC, Intel Xeon).", "r²SCAN bands of a wire, in VASP, 2 runs (8 atoms): 406 to 806 s each on 16 vCPUs (AMD EPYC, Intel Xeon).", "r²SCAN single point of a bulk crystal, in VASP (8 atoms): 217 s on 16 vCPUs (AMD EPYC).", "PBEsol bands of a wire, in VASP, 2 runs (8 atoms): 127 to 149 s each on 16 vCPUs (Intel Xeon).", "PBEsol single point of a bulk crystal, in VASP (8 atoms): 51 s on 16 vCPUs (Intel Xeon).", "RPBE bands of a wire, in VASP, 2 runs (8 atoms): 196 to 201 s each on 16 vCPUs (AMD EPYC, Intel Xeon).", "RPBE single point of a bulk crystal, in VASP (8 atoms): 84 s on 16 vCPUs (AMD EPYC).", "PBEsol bands with spin–orbit coupling of a wire, in VASP, 2 runs (8 atoms): 410 to 564 s each on 16 vCPUs (AMD EPYC, Intel Xeon).", "r²SCAN relaxation and then bands of a wire, in VASP (8 atoms): 1,064 s on 16 vCPUs (Intel Xeon).", "PBEsol single point of a wire, in VASP (8 atoms): 104 s on 16 vCPUs (AMD EPYC).", "RPBE single point of a wire, in VASP (8 atoms): 120 s on 16 vCPUs (Intel Xeon)."]}